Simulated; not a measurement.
{"formula": "RbLiSe", "space_group": "P4/nmm", "property": "Bader charges", "method": {"name": "r²SCAN+rVV10, with Bader's analysis of the density", "program": "our DFT code", "known_error": "In our tests on over 100 crystals, our DFT code's and VASP's mean charges of an element differed by 0.01 e in the median, and by about 0.3 e at most, in perchlorates, where our DFT code's match a calculation with all the electrons."}, "notes": ["A Bader charge is not an oxidation state: in a salt it's usually smaller, and in an alloy it also counts how the atoms share the space.", "Our own script averages the atoms' charges, and gives any maximum of the density on a bond between two like atoms of a non-metal or metalloid to those atoms.", "The remaining notes are on the crystal's structure and ground state.", "The gap in r²SCAN+rVV10 is typically 20 to 30% too narrow, by our tests."], "caution": "The crystal's structure or ground state is in some doubt; see the notes after the results.", "structure": {"origin_choice": 2, "cell": {"a": 4.577, "c": 7.442}, "sites": [["Rb", "2c", 0.25, 0.25, 0.3417], ["Li", "2a", 0.75, 0.25, 0], ["Se", "2c", 0.25, 0.25, 0.8187]], "relaxed_in": "r²SCAN+rVV10", "starting_structure": "a calculated one from the Materials Project"}, "values": {"mean_charges_e": {"Rb": 0.75, "Li": 0.88, "Se": -1.63}, "mean_basin_volumes_Å3": {"Rb": 28.9, "Li": 3.9, "Se": 45.1}}, "ground_state": {"method": "r²SCAN+rVV10", "program": "our DFT code", "energy_above_hull_meV_per_atom": 0, "magnetic_order": "none"}, "notes_on_the_results": {"notes": ["The remaining notes are on the crystal's structure and ground state.", "Learned potentials relaxed some other structures of this formula and put them higher, and DFT didn't calculate them, so one may still be lower."]}, "run_times": {"this_property": ["Our DFT code, r²SCAN+rVV10 single point with Bader charges (6 atoms, 256 k-points): 7 s on 4 vCPUs (AMD EPYC)."]}}